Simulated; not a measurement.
{"material": "amorphous Zn₆₇Ga₂₆In₇ oxide", "nominal_atomic_percent": {"Ga": 12.01, "In": 3.23, "O": 53.81, "Zn": 30.95}, "how_its_cells_were_made": "The learned potential PET-MAD-S 1.6 cooled 6 melts of about 102 atoms (starting temperature 3000 to 3400 K) at 66 to 75 K/ps, with its pressure corrected to DFT's, to 45% of their starting temperature, and then to 300 K in a few ps. VASP, in r²SCAN+rVV10 without spin, then relaxed each glass's atoms and volume at 0 K. Springs kept the hot anions from pairing. So fast a quench leaves more disorder than a real glass has, and the composition may really crystallise or unmix.", "cell": "Number 3 of 6. One cell's values scatter about the glass's.", "atoms_in_the_cell": {"Ga": 13, "In": 3, "O": 56, "Zn": 32}, "structure": {"method": "A learned potential's quench, last relaxed in r²SCAN+rVV10 by our DFT code.", "cubic_cell_side_angstrom": 10.817, "positions_angstrom": {"Ga": [[7.88, 5.67, 2.35], [4.65, 2.49, 5.07], [3.26, 4.2, 10.35], [10.16, 0.7, 1.12], [4.52, 5.95, 7.87], [3.72, 7.19, 4.74], [4.03, 10.1, 10.51], [10.21, 9.41, 5.9], [10.45, 4.43, 3.42], [0.69, 7.58, 3.72], [1.89, 3.51, 5.16], [1.75, 0.73, 6.34], [9.01, 8.79, 2.51]], "In": [[10.35, 0.55, 8.68], [7.62, 0.84, 6.91], [7.02, 0.68, 3.29]], "O": [[0.59, 0.24, 10.45], [6.16, 10.01, 7.24], [4.16, 4.02, 1.23], [4.6, 7.44, 8.91], [1.1, 4.49, 6.58], [6.98, 4.69, 1.07], [9.81, 9.7, 1.17], [8.73, 5.1, 9.38], [8.47, 9.82, 6.16], [0.34, 9.75, 7.63], [1.1, 7.69, 1.97], [1.95, 7.55, 5.07], [2.94, 9.6, 2.99], [2.73, 8.82, 0.08], [10.5, 6.06, 4.2], [8.96, 1.18, 2.54], [10.3, 7.52, 6.59], [9.59, 2.39, 0.23], [8.65, 4.64, 6.18], [2.92, 2.18, 5.96], [4.32, 6.05, 6.05], [7.28, 6.9, 6.15], [1.64, 3.22, 10.12], [5.86, 9.94, 10.34], [8.09, 1.57, 4.97], [3.25, 4.8, 8.53], [10.11, 8.75, 4.04], [3.34, 10.62, 8.85], [9.35, 2.16, 7.64], [7.04, 2.61, 9.56], [5.07, 0.95, 4.09], [7.54, 7.54, 9.31], [8.28, 0.08, 9.01], [6.51, 6.27, 3.38], [3.1, 10.28, 6.23], [8.82, 7.08, 1.66], [3.18, 3.69, 3.97], [0.73, 4.59, 1.95], [10.74, 7.44, 10.24], [6.55, 1.57, 1.38], [8.67, 4.12, 3.05], [5.2, 7.5, 1.24], [3.58, 6.42, 3.06], [6.03, 4.93, 8.27], [0.12, 3.08, 4.6], [3.47, 0.73, 0.72], [5.08, 8.49, 4.65], [5.56, 1.85, 6.8], [1.92, 7.44, 8.06], [2.57, 5.82, 0.24], [1.28, 1.61, 7.92], [4.2, 2.6, 9.76], [5.9, 3.79, 4.73], [0.32, 0.22, 5.3], [0.78, 1.45, 2.15], [7.37, 9.43, 3.09]], "Zn": [[5.96, 8.15, 2.89], [4.81, 2.2, 0.85], [6.07, 5.64, 5.21], [2.37, 1.33, 9.83], [4.0, 10.17, 4.46], [8.92, 6.82, 10.46], [8.93, 3.15, 9.3], [10.11, 1.27, 4.08], [0.76, 6.21, 0.75], [6.77, 8.75, 5.86], [6.96, 0.8, 10.36], [6.84, 4.57, 10.02], [2.44, 9.23, 7.76], [0.71, 9.07, 0.38], [0.61, 2.97, 0.86], [7.76, 3.46, 4.92], [2.73, 4.74, 2.43], [4.57, 0.24, 7.4], [1.9, 3.47, 8.1], [10.81, 7.92, 8.42], [10.14, 3.51, 6.52], [7.23, 9.3, 8.69], [5.88, 7.8, 10.33], [2.26, 0.3, 2.19], [9.09, 6.45, 5.52], [7.75, 5.92, 7.81], [8.06, 2.86, 1.47], [1.24, 6.44, 6.52], [3.17, 7.98, 1.85], [5.16, 5.6, 1.89], [2.84, 7.18, 9.75], [5.47, 2.96, 8.36]]}}, "density": {"method": "The volume that VASP's r²SCAN+rVV10 gave after the learned potential's quench.", "known_error": "It was 4% from the measured density (root mean square) in 45 oxide glasses and dense films.", "g_per_cm3": 5.56}, "thermal_conductivity": {"method": "Calculated by the harmonic theory of Allen and Feldman, in r²SCAN+rVV10 without spin, by our plane-wave PAW DFT code. That relaxed the cell's atoms again at its volume, to 0.003 eV/Å, and found its force constants by perturbation theory, at 500 eV and Γ. They were interpolated to 4×4×4 wavevectors, with the long-ranged forces of the Born charges. A mode's diffusivity sums its couplings to the others by the heat flux, and we gave that sum's delta function a Gaussian's standard deviation of 0.91 meV, which is four spacings of the lower half of the modes. The modes have Bose–Einstein statistics, and the structure is frozen at every temperature. Anharmonicity, the long free paths of sound waves, any electrons' heat and a film's interfaces are left out.", "known_error": "It usually reads low, and it failed its check on films. For about 55 bulk oxide glasses at room temperature, it gave a median 0.8 of the measured value, and 0.65 to 1.1 for eight in ten. About a quarter of those were measured as diffusivities, which we multiplied by our own heat capacities. For 19 oxide and nitride films the median was 0.8 too, but that range was 0.5 to 1.6, and it predicted the changes between one laboratory's films no better than assuming none. In–Zn and In–Ga–Zn oxides read 0.45 to 0.75, and no oxide of Hf or Zr could be checked. Other temperatures are nearly unchecked, and the cold values can be much lower still, as Si₃N₄'s was at 100 K.", "at_300_k_w_per_m_k": 0.802, "along_x_y_and_z_at_300_k_w_per_m_k": [0.799, 0.829, 0.778], "by_temperature_w_per_m_k": {"100 K": 0.478, "150 K": 0.614, "200 K": 0.702, "250 K": 0.762, "300 K": 0.802, "400 K": 0.85, "500 K": 0.876, "600 K": 0.892}}, "dielectric_response": {"method": "Perturbation theory in r²SCAN+rVV10 by our DFT code, on a shifted 2×2×2 mesh, with the ions' part from the harmonic modes at Γ. One soft mode can dominate that part in a cell.", "known_error": "These weren't themselves checked against measurements. In 356 oxide cells both constants were a median 2% above those of a method in VASP, whose static constant erred by about 25% against measured oxides. That one was 1.6 to 1.8 times too high for five of nine films with much La or Zr, and only 0.4 to 0.6 of the four highest measured constants, those of Nb₂O₅, SrTa₂O₆, LaLuO₃ and a bismuth borate.", "electronic_dielectric_constant": 4.08, "static_dielectric_constant": 12.3, "mean_born_charges_e": {"Ga": 2.86, "In": 3.16, "O": -2.03, "Zn": 2.1}}, "run_times": ["r²SCAN+rVV10 relaxation, perturbation theory with a field and Allen–Feldman sums in our DFT code (104 atoms): 614 s on 16 vCPUs (AMD EPYC)."]}